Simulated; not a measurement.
{"material": "amorphous SiO₂/largely crystalline HfO₂ with an oxide layer of 75% P and 25% Zr", "family": "dipole layers between amorphous silica and largely crystalline hafnia", "design": {"dopant": "Zr", "codopant": "P", "share": 75}, "added_cations_1e14_per_cm2": {"P": 5.44, "Zr": 1.81}, "method": "Learned potentials made this structure. NEP89 quenched the two films, and PET-MAD relaxed them, and then, with every mass set to 25 u, melted the middle of the stack at 5000 K, held it at 3200 K for 4.5 ps, cooled it to 1400 K in 9 ps and then to 100 K, and relaxed it. r²SCAN at 500 eV (PAW, Γ point, dipole correction) then relaxed it for up to 12 steps, towards 0.12 eV/Å. Atoms tagged 0 stayed where the potentials put them, and those tagged 2 moved as one body. The undoped stacks' and crystalline oxides' values were calculated beforehand in the DFT code, with the same PAW files. A threshold shift is the vacuum step of a blank, which is the same stack with a layer of HfO₂, less this stack's. In trials with P alone, no chain of bonds joined the silica to the hafnia in 3 of 16 cells. The shift of such a cell is that of two separate faces with the oxide between them, and not of a bonded gate stack.", "check_against_measurements": "This method missed its check: for six elements, differences between mean shifts were 0.32 V off, where 0.25 was allowed and predicting no change gives 0.44. That supports a large change's direction, and not its size. The other quantities are unchecked. No measured shift was compared for P. No measured shift was compared for Zr.", "limits": "There is no silicon channel, gate metal or fixed charge, and the layer was put at the interface by hand. The potentials have no explicit long-range electrostatics. PET-MAD's energies favour large dipoles more than r²SCAN's do, so it probably exaggerates differences between layers. The slab's free faces can set its gap. The melt's height is fixed by an assumed volume for each oxide, which the added thickness mostly repeats.", "note": "This is one small glass. Its step scatters from glass to glass by 0.6 to 1.2 V, depending on the layer, so only the mean of many is a prediction. A state's shares are as the DFT code divides it among the atoms, and another division would give other shares.", "zero_of_the_shifts": "The blank only adds HfO₂ to HfO₂, which should shift nothing, yet its vacuum step lies 0.26 ± 0.05 V from that of the stack with no layer, for an unknown cause. So the zero of these shifts is unsure by about that much, and those from the blank were mostly more negative than the measured ones.", "threshold_shift_of_all_cells_V": {"mean": -0.471, "standard_error": 0.108, "cells": 128, "mean_from_the_stack_with_no_layer": -0.206}, "r2SCAN": {"vacuum_step_hafnia_less_silica_eV": -0.647, "slab_gap_eV": 4.228, "highest_filled_state_shares": {"Si": 0.0, "O": 0.94, "Hf": 0.06, "P": 0.0, "Zr": 0.0}, "lowest_empty_state_shares": {"Si": 0.0, "O": 0.38, "Hf": 0.62, "P": 0.0, "Zr": 0.0}, "threshold_shift_V": -0.969, "largest_force_left_eV_per_angstrom": 0.071, "dopants": {"P": {"effective_coordination_number": 3.93, "oxygen_bond_angstrom": 1.539, "share_of_its_oxygens_on_Si": 0.13, "share_of_its_oxygens_on_Hf": 0.57}, "Zr": {"effective_coordination_number": 4.59, "oxygen_bond_angstrom": 2.035, "share_of_its_oxygens_on_Si": 0.1, "share_of_its_oxygens_on_Hf": 0.3}}, "Si_O_Si_bridges": 46, "oxygens_on_one_Si": 4, "O_O_bonds": 0}, "structure_from_the_learned_potentials": {"cell_angstrom": [10.5, 10.5, 30.0], "elements": "Si O Si O O O O O O Si O O O O Si Si O Si O Si O O O O Si O Si Si O O Si O O Si Si Si O O O Si O Si O O O Si Si Si Si O O O O O O O O O O O Si Si O O Si O O Si O O O O Hf O O O O O O O O O O O Hf Hf Hf O Hf O O O O O Hf Hf O O Hf O Hf O O O Hf O O O O Hf Hf O O Hf O O O O Hf Hf O O Hf Hf O O Hf O O Hf O O O Hf Hf O O O Hf O Hf O Hf O O P O O P O O O O O O O O Zr P O P O O O O O P P Zr O O", "tags": "111010101100101011100001100001100000100110101101111001101110001000011100111121222112111212221112212122221211222122212111211211122111122112212222111111111111111111111111111", "positions_angstrom": [[6.748, 9.023, 10.626], [10.49, 0.735, 10.226], [4.032, 9.499, 11.495], [9.895, 1.526, 6.137], [5.35, 4.535, 12.401], [2.95, 8.216, 5.415], [6.517, 8.813, 17.275], [3.954, 6.67, 8.839], [7.937, 3.842, 12.409], [10.12, 0.789, 11.815], [7.539, 0.433, 5.368], [5.524, 9.154, 5.34], [3.148, 0.272, 11.868], [8.316, 4.594, 7.78], [7.582, 2.578, 11.478], [4.426, 3.384, 8.663], [3.44, 2.7, 12.551], [7.259, 4.388, 8.996], [2.003, 2.303, 10.392], [0.412, 2.685, 6.68], [1.203, 8.597, 7.326], [1.874, 0.763, 8.304], [1.94, 2.366, 6.263], [7.392, 5.669, 10.002], [8.139, 6.483, 11.198], [10.326, 4.081, 6.115], [7.068, 9.426, 5.81], [8.041, 10.284, 8.409], [0.317, 2.795, 8.309], [5.941, 8.11, 9.568], [2.371, 1.699, 11.864], [9.375, 7.399, 7.36], [2.1, 6.208, 6.909], [9.219, 7.242, 5.743], [4.06, 9.236, 6.069], [2.875, 1.327, 7.114], [0.902, 1.501, 12.534], [3.12, 4.274, 8.334], [8.546, 5.795, 5.418], [6.809, 4.815, 13.072], [5.644, 9.664, 11.624], [1.636, 7.568, 6.136], [7.959, 8.093, 11.11], [5.764, 4.244, 8.309], [7.583, 3.078, 9.929], [4.828, 3.115, 11.815], [8.265, 1.59, 6.245], [4.442, 8.176, 9.006], [0.578, 6.866, 10.548], [4.521, 3.133, 10.239], [7.511, 10.264, 9.911], [0.289, 7.352, 5.21], [3.415, 0.221, 6.07], [9.738, 6.148, 11.116], [3.566, 9.09, 10.004], [9.588, 9.929, 8.074], [7.406, 6.25, 12.637], [6.092, 2.08, 11.935], [8.7, 1.509, 11.882], [7.849, 1.303, 7.824], [10.303, 8.498, 8.123], [2.657, 5.803, 8.384], [1.515, 5.974, 9.566], [7.112, 9.356, 7.442], [8.732, 4.411, 6.236], [4.313, 8.902, 7.62], [8.168, 8.371, 5.208], [0.983, 1.667, 9.304], [3.721, 8.143, 12.348], [0.081, 8.131, 9.672], [4.19, 2.051, 7.76], [7.878, 3.098, 5.744], [7.657, 9.803, 18.973], [7.905, 8.336, 20.456], [0.743, 5.932, 21.135], [9.813, 9.856, 12.63], [0.744, 4.233, 24.791], [6.306, 6.209, 19.016], [4.245, 4.233, 24.791], [0.745, 9.482, 24.791], [9.497, 1.824, 22.781], [3.526, 2.705, 19.227], [4.478, 0.261, 18.591], [7.745, 9.481, 24.79], [2.76, 2.37, 17.357], [2.348, 1.722, 20.567], [6.121, 7.175, 20.653], [4.246, 9.482, 24.791], [2.419, 7.122, 20.576], [5.996, 9.799, 22.971], [5.994, 1.826, 22.782], [9.496, 9.799, 22.97], [3.239, 8.826, 19.755], [0.643, 8.271, 19.904], [0.269, 4.526, 19.627], [2.494, 8.331, 24.362], [4.242, 7.042, 24.728], [1.643, 9.178, 16.898], [9.496, 3.082, 24.364], [3.164, 4.405, 17.008], [4.246, 5.667, 23.261], [7.748, 4.232, 24.792], [7.748, 7.04, 24.731], [4.247, 1.792, 24.738], [9.525, 7.269, 20.65], [2.495, 4.551, 22.973], [4.003, 0.345, 21.017], [7.799, 0.619, 21.142], [9.496, 4.546, 22.969], [5.996, 3.082, 24.364], [9.496, 8.331, 24.362], [9.12, 3.322, 19.714], [0.746, 7.04, 24.735], [4.247, 0.42, 23.265], [2.49, 7.077, 22.777], [4.217, 6.392, 21.035], [0.746, 1.791, 24.737], [0.864, 4.189, 17.699], [5.605, 2.223, 18.422], [8.305, 8.002, 16.054], [2.497, 1.829, 22.783], [9.069, 8.778, 17.743], [9.449, 1.558, 20.718], [2.496, 3.084, 24.366], [0.748, 0.566, 21.193], [7.086, 1.001, 18.288], [0.522, 9.809, 18.377], [5.997, 4.549, 22.973], [5.996, 7.075, 22.779], [7.424, 4.622, 19.438], [7.693, 5.844, 21.191], [9.347, 5.905, 19.223], [6.142, 3.328, 19.994], [7.747, 0.417, 23.264], [0.745, 5.669, 23.261], [9.462, 0.081, 19.4], [10.063, 0.745, 17.074], [7.746, 1.79, 24.733], [0.747, 0.419, 23.264], [0.997, 3.132, 20.779], [7.748, 5.666, 23.262], [9.499, 7.074, 22.779], [5.996, 8.332, 24.361], [2.497, 9.803, 22.974], [9.999, 8.444, 14.803], [2.018, 5.261, 17.482], [4.521, 2.136, 16.738], [9.495, 2.735, 15.619], [4.338, 9.906, 19.812], [1.405, 7.366, 11.884], [2.681, 6.609, 14.019], [1.71, 0.966, 18.72], [4.532, 9.153, 15.516], [6.801, 4.51, 14.635], [4.366, 7.289, 16.946], [10.252, 0.554, 14.627], [6.427, 7.432, 15.373], [2.708, 8.05, 15.77], [9.494, 9.743, 14.175], [1.39, 1.961, 15.844], [2.388, 7.72, 13.048], [2.146, 5.765, 18.984], [8.05, 9.765, 14.627], [1.644, 6.409, 16.604], [1.966, 8.91, 13.902], [5.675, 9.166, 20.043], [10.428, 1.541, 15.866], [5.446, 8.183, 16.297], [8.142, 4.259, 16.009], [7.078, 3.755, 17.565], [8.772, 6.075, 16.205]]}, "structure_after_r2SCAN": {"cell_angstrom": [10.5, 10.5, 30.0], "elements": "Si O Si O O O O O O Si O O O O Si Si O Si O Si O O O O Si O Si Si O O Si O O Si Si Si O O O Si O Si O O O Si Si Si Si O O O O O O O O O O O Si Si O O Si O O Si O O O O Hf O O O O O O O O O O O Hf Hf Hf O Hf O O O O O Hf Hf O O Hf O Hf O O O Hf O O O O Hf Hf O O Hf O O O O Hf Hf O O Hf Hf O O Hf O O Hf O O O Hf Hf O O O Hf O Hf O Hf O O P O O P O O O O O O O O Zr P O P O O O O O P P Zr O O", "tags": "111010101100101011100001100001100000100110101101111001101110001000011100111121222112111212221112212122221211222122212111211211122111122112212222111111111111111111111111111", "positions_angstrom": [[6.755, 9.025, 10.614], [10.5, 0.712, 10.242], [4.036, 9.478, 11.546], [9.895, 1.526, 6.137], [5.315, 4.583, 12.252], [2.95, 8.216, 5.415], [6.062, 9.214, 17.308], [3.954, 6.67, 8.839], [7.868, 3.889, 12.492], [10.116, 0.813, 11.834], [7.539, 0.433, 5.368], [5.524, 9.154, 5.34], [3.207, 0.308, 11.834], [8.316, 4.594, 7.78], [7.57, 2.642, 11.515], [4.426, 3.384, 8.663], [3.431, 2.73, 12.545], [7.255, 4.407, 8.993], [1.975, 2.313, 10.406], [0.412, 2.685, 6.68], [1.203, 8.597, 7.326], [1.874, 0.763, 8.304], [1.94, 2.366, 6.263], [7.391, 5.708, 9.963], [8.149, 6.509, 11.155], [10.326, 4.081, 6.115], [7.068, 9.426, 5.81], [8.041, 10.284, 8.409], [0.317, 2.795, 8.309], [5.954, 8.124, 9.544], [2.38, 1.699, 11.866], [9.375, 7.399, 7.36], [2.1, 6.208, 6.909], [9.219, 7.242, 5.743], [4.06, 9.236, 6.069], [2.875, 1.327, 7.114], [0.931, 1.445, 12.561], [3.12, 4.274, 8.334], [8.546, 5.795, 5.418], [6.714, 4.908, 13.022], [5.653, 9.594, 11.655], [1.636, 7.568, 6.136], [8.004, 8.117, 11.04], [5.764, 4.244, 8.309], [7.573, 3.132, 9.963], [4.814, 3.114, 11.788], [8.265, 1.59, 6.245], [4.445, 8.172, 9.011], [0.582, 6.87, 10.548], [4.512, 3.05, 10.215], [7.485, 10.288, 9.904], [0.289, 7.352, 5.21], [3.415, 0.221, 6.07], [9.74, 6.136, 11.099], [3.575, 9.024, 10.064], [9.588, 9.929, 8.074], [7.367, 6.312, 12.57], [6.09, 2.101, 11.959], [8.745, 1.624, 11.846], [7.849, 1.303, 7.824], [10.303, 8.498, 8.123], [2.657, 5.803, 8.384], [1.519, 5.978, 9.567], [7.112, 9.356, 7.442], [8.732, 4.411, 6.236], [4.313, 8.902, 7.62], [8.168, 8.371, 5.208], [0.976, 1.66, 9.312], [3.637, 8.222, 12.504], [0.084, 8.132, 9.667], [4.19, 2.051, 7.76], [7.878, 3.098, 5.744], [7.134, 10.19, 19.095], [7.337, 8.684, 20.531], [0.156, 6.254, 21.212], [9.677, 9.93, 12.682], [0.152, 4.557, 24.874], [5.753, 6.594, 19.09], [3.654, 4.557, 24.874], [0.153, 9.806, 24.875], [8.905, 2.148, 22.865], [2.919, 3.048, 19.309], [3.846, 0.613, 18.681], [7.154, 9.805, 24.874], [2.134, 2.755, 17.437], [1.744, 2.044, 20.639], [5.54, 7.535, 20.732], [3.655, 9.806, 24.874], [1.836, 7.475, 20.681], [5.404, 10.123, 23.055], [5.402, 2.15, 22.865], [8.905, 10.122, 23.054], [2.633, 9.188, 19.88], [0.046, 8.606, 19.998], [-0.295, 4.868, 19.694], [1.903, 8.655, 24.445], [3.65, 7.365, 24.812], [1.269, 9.553, 17.043], [8.905, 3.406, 24.447], [2.658, 4.795, 17.13], [3.654, 5.99, 23.344], [7.156, 4.556, 24.875], [7.156, 7.364, 24.815], [3.655, 2.116, 24.822], [8.934, 7.587, 20.73], [1.903, 4.875, 23.056], [3.428, 0.695, 21.111], [7.261, 0.915, 21.184], [8.905, 4.87, 23.052], [5.404, 3.405, 24.448], [8.905, 8.655, 24.446], [8.536, 3.686, 19.791], [0.154, 7.364, 24.819], [3.655, 0.744, 23.349], [1.898, 7.401, 22.861], [3.632, 6.752, 21.105], [0.155, 2.115, 24.82], [0.344, 4.554, 17.755], [4.985, 2.59, 18.495], [7.872, 8.34, 16.147], [1.906, 2.153, 22.867], [8.577, 9.064, 17.88], [8.888, 1.92, 20.793], [1.904, 3.407, 24.449], [0.158, 0.88, 21.267], [6.44, 1.344, 18.413], [-0.03, 10.112, 18.439], [5.405, 4.873, 23.057], [5.405, 7.399, 22.863], [6.839, 4.979, 19.502], [7.11, 6.184, 21.264], [8.78, 6.234, 19.289], [5.528, 3.718, 20.049], [7.155, 0.74, 23.347], [0.153, 5.992, 23.345], [8.923, 0.556, 19.356], [9.519, 0.848, 16.94], [7.154, 2.114, 24.817], [0.155, 0.743, 23.348], [0.385, 3.448, 20.849], [7.156, 5.99, 23.345], [8.907, 7.398, 22.863], [5.404, 8.656, 24.445], [1.905, 10.127, 23.058], [9.762, 8.852, 15.062], [1.501, 5.644, 17.573], [3.887, 2.494, 16.819], [8.942, 3.001, 15.73], [3.747, 10.258, 19.9], [1.389, 7.393, 11.878], [2.429, 6.796, 14.177], [1.073, 1.346, 18.778], [4.108, 9.46, 15.509], [6.519, 4.735, 14.592], [3.897, 7.699, 17.059], [9.685, 0.944, 14.505], [5.988, 7.714, 15.502], [2.252, 8.417, 15.854], [9.186, 9.959, 14.186], [0.829, 2.257, 15.879], [2.246, 7.838, 13.118], [1.571, 6.14, 19.072], [7.7, 9.828, 14.442], [1.144, 6.793, 16.686], [1.71, 9.078, 13.823], [5.084, 9.517, 20.111], [9.882, 1.798, 15.85], [4.999, 8.53, 16.362], [7.687, 4.595, 16.124], [6.519, 4.128, 17.616], [8.332, 6.424, 16.283]]}, "run_times": ["melt and quench of 2 cells with the learned potential PET-MAD, 64 runs (171 atoms): 2,041 to 5,690 s each on 4 vCPUs (AMD EPYC, Intel Xeon).", "r²SCAN relaxation, 128 runs (171 atoms): 149 to 889 s each on 16 vCPUs (AMD EPYC, Intel Xeon).", "HSE06 single point, 4 runs (171 atoms): 454 to 640 s each on 16 vCPUs (AMD EPYC, Intel Xeon)."]}